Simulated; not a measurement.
{"formula": "Zn2GaAl9", "space_group": "P4/mmm", "property": "electric field gradients and quadrupole couplings", "method": {"name": "r²SCAN", "program": "dft", "known_error": "In our tests on 74 crystals, 83 quadrupole couplings of various elements lay typically 10% from the measured ones, and within 25% four times in five, though small ones can be far off."}, "notes": ["The gradients are for atoms at rest. Vzz is the tensor's principal value of largest size. A coupling is the size of eQVzz/h, for the isotope's tabulated quadrupole moment Q (Stone, IAEA, INDC(NDS)-0833, 2021). A site's number counts its element's sites in the structure's order."], "caution": "Some of these results are doubtful; see the notes after them.", "structure": {"cell": {"a": 3.986, "c": 11.911}, "sites": [["Zn", "2g", 0, 0, 0.3334], ["Ga", "1a", 0, 0, 0], ["Al", "1c", 0.5, 0.5, 0], ["Al", "2e", 0, 0.5, 0.5], ["Al", "2h", 0.5, 0.5, 0.3342], ["Al", "4i", 0, 0.5, 0.1693]], "relaxed_in": "r²SCAN", "starting_structure": "a calculated one from the Alexandria database"}, "values": {"sites": {"Zn": {"Vzz_1e21_V_per_m2": null}, "Ga": {"Vzz_1e21_V_per_m2": 0.42, "asymmetry": 0.0, "isotope": "69Ga", "quadrupole_coupling_size_MHz": 1.74, "highest_NQR_line_MHz": 0.868}, "Al1": {"Vzz_1e21_V_per_m2": -0.7, "asymmetry": 0.0, "Vzz_axis": "along c", "isotope": "27Al", "quadrupole_coupling_size_MHz": 2.47, "highest_NQR_line_MHz": 0.742}, "Al2": {"Vzz_1e21_V_per_m2": -0.65, "asymmetry": 0.06, "Vzz_axis": "at right angles to c", "isotope": "27Al", "quadrupole_coupling_size_MHz": 2.29, "highest_NQR_line_MHz": 0.688}, "Al3": {"Vzz_1e21_V_per_m2": -0.52, "asymmetry": 0.0, "Vzz_axis": "along c", "isotope": "27Al", "quadrupole_coupling_size_MHz": 1.85, "highest_NQR_line_MHz": 0.555}, "Al4": {"Vzz_1e21_V_per_m2": -0.63, "asymmetry": 0.01, "Vzz_axis": "at right angles to c", "isotope": "27Al", "quadrupole_coupling_size_MHz": 2.24, "highest_NQR_line_MHz": 0.671}}}, "ground_state": {"method": "r²SCAN", "program": "dft", "energy_above_hull_meV_per_atom": 46, "magnetic_order": "none"}, "notes_on_the_results": {"notes": ["In 10²¹ V/m², Vzz comes out as −0.01 (asymmetry 0.00) at Zn. That isn't given as a value, since it changes much with the k-points.", "At Al1, a coarser mesh of k-points changes the gradient by 8%.", "By Löwdin's projections, Al1's p orbital along the axis of Vzz holds 0.67 electrons, and the two across it 0.64 each on average; Al2's p orbital along the axis of Vzz holds 0.69 electrons, and the two across it 0.80 each on average; Al4's p orbital along the axis of Vzz holds 0.69 electrons, and the two across it 0.73 each on average. These counts move charge from anions to cations, so they compare only between sites with like neighbours, and to about 0.03 electron. In our tests an imbalance of under 0.2 electron followed the gradient poorly.", "At Ga, a coarser mesh of k-points may change the gradient by up to a quarter, or by 0.04 × 10²¹ V/m² where it is small."]}, "run_times": {"this_property": ["r²SCAN single point with electric field gradients (12 atoms, 968 k-points): 7 s on 16 vCPUs (AMD EPYC).", "r²SCAN single point with electric field gradients (12 atoms, 486 k-points): 11 s on 4 vCPUs (AMD EPYC).", "r²SCAN single point (12 atoms, 486 k-points): 14 s on 4 vCPUs (AMD EPYC).", "Together these used 3.5 vCPU-minutes."]}}